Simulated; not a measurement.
{"formula": "Cs2RbInBi2", "space_group": "Ibam", "property": "band gap", "method": {"name": "HSE06, without phonons or spin–orbit coupling, but for the values that name the coupling", "program": "dft", "known_error": "In our tests on 56 compounds of Tl, Pb or Bi, HSE06 without spin–orbit coupling missed the measured gap by 0.5 eV on average, and was usually too wide."}, "notes": ["HSE06's band edges were sought on its k-mesh, at points where the ground state's bands lie at or near their edges, and where its own levels pointed to a narrower gap. So a place that symmetry doesn't fix is usually taken from those bands, and is only rough.", "The change that spin–orbit coupling makes to the gap is from HSE06 made self-consistent with it.", "The gap with the coupling is the one to compare with measurement.", "In our tests on 16 gaps under 4 eV, HSE06 with the coupling was 0.2 eV narrower than measured on average, and it can be 1 eV narrower in an ionic crystal.", "Coordinates of k are in the reciprocal axes of the conventional cell.", "The remaining notes are on the crystal's structure and ground state.", "The ground state's two gaps alone don't show whether spin–orbit coupling has inverted the bands."], "caution": "Some of these results are doubtful; see the notes after them.", "structure": {"cell": {"a": 8.485, "b": 16.808, "c": 7.76}, "sites": [["Cs", "8j", 0.2374, 0.3309, 0], ["Rb", "4a", 0, 0, 0.25], ["In", "4b", 0.5, 0, 0.25], ["Bi", "8j", 0.1895, 0.5978, 0]], "relaxed_in": "r²SCAN+rVV10", "starting_structure": "a calculated one from the Alexandria database"}, "values": {"band_gap_eV": 0.75, "gap_type": "indirect", "valence_top_at": "near k = (0, 0.5, 0)", "conduction_bottom_at": "Γ", "least_direct_gap_eV": 0.81, "least_direct_gap_at": "Γ", "band_gap_with_spin_orbit_eV": 0.26, "least_direct_gap_with_spin_orbit_eV": 0.33}, "ground_state": {"method": "r²SCAN+rVV10", "program": "dft", "energy_above_hull_meV_per_atom": 0, "band_gap_eV": 0.53, "band_gap_with_spin_orbit_eV": 0.19, "magnetic_order": "none"}, "notes_on_the_results": {"notes": ["At their nearest, the two edges' k-points lie 0.19 Å⁻¹ apart.", "In so narrow a gap the coupling may have inverted the bands, which this calculation doesn't check."]}, "run_times": {"this_property": ["HSE06 single point with band energies (12 atoms, 32 k-points, bands at 6 k-points): 44 s on 32 vCPUs (Intel Xeon).", "HSE06 single point with band energies, 2 runs (12 atoms, bands at 7 k-points): 33 s (9 k-points) and 57 s (3×3×3 k-mesh) on 16 vCPUs (Intel Xeon).", "HSE06+SOC single point with band energies, 3 runs (12 atoms, 3×3×3 k-mesh): from 2.7 min (bands at 2 k-points) to 3.3 min (bands at 4 k-points) on 32 vCPUs (Intel Xeon), summing to 9.0 min.", "Together these used 5.6 vCPU-hours."]}}